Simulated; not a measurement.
{"formula": "MnNiPd3", "space_group": "Cmcm", "property": "magnetocrystalline anisotropy and orbital moments", "method": {"name": "r²SCAN with spin–orbit coupling, in the projected form, by second variation, summed by tetrahedra", "program": "dft", "known_error": "On 20 ferromagnetic metals in our tests, given their measured structures and orders, it had the measured easy direction for 16 and the anisotropy constant within a factor of two for 10, but another order can reverse its sign. r²SCAN has no unique form for spins that can tilt. On 60 random magnets with small cells, in the DFT code but with smearing, older PAW data and coarser k-meshes, the spin–orbit part in its multicollinear form, which we trust less, differed from the projected form's by a median of 21%, and had the other sign for 6. In the projected form, second variation came within 10% of self-consistent runs for 56 of the 58 of those that had both."}, "notes": ["In the calculated order, spins are parallel out to 2.75 Å, and opposed in all of the Mn–Ni pairs at 3.64 Å and in none of the Mn–Mn pairs at 3.90 Å. The real crystal's pattern can be another.", "The anisotropy is for 0 K, and includes the dipolar energy. We haven't tested the orbital moments against measurements.", "An element's sites are numbered as they come in the structure.", "The remaining notes are on the crystal's structure and ground state.", "r²SCAN can give a metal moments that are too large, or that the real one lacks, and can choose the wrong order."], "structure": {"cell": {"a": 3.895, "b": 18.463, "c": 3.895}, "sites": [["Mn", "4c", 0, 0.1513, 0.25], ["Ni", "4c", 0, 0.3484, 0.25], ["Pd", "4c", 0, 0.5545, 0.25], ["Pd", "4c", 0, 0.7501, 0.25], ["Pd", "4c", 0, 0.9445, 0.25]], "relaxed_in": "r²SCAN", "starting_structure": "a calculated one from the Alexandria database"}, "values": {"anisotropy_constant_MJ_per_m3": 0.43, "anisotropy_energy_meV_per_magnetic_atom": 0.094, "easy_axis": "b", "hard_axis": "a", "direction_is_clear_of_the_k_point_error": true, "orbital_moments_μB": {"spins along b": {"Mn": 0.016, "Ni": 0.052, "Pd1": 0.024, "Pd3": 0.027}, "spins along c": {"Mn": 0.014, "Ni": 0.071, "Pd1": 0.017, "Pd3": 0.025}}}, "ground_state": {"method": "r²SCAN", "program": "dft", "energy_above_hull_meV_per_atom": 47, "magnetic_order": "antiferromagnetic"}, "notes_on_the_results": {"notes": ["Spin–orbit coupling is added to the collinear state by second variation. In r²SCAN the spin moments within atomic spheres are Mn ±4.01, Ni ±0.97, Pd1 ±0.26, Pd3 ±0.29 μB. The magnetic atoms are taken to be those of Mn and Ni.", "The easiest direction is b. Spins along c cost 0.094 meV per magnetic atom more, and along a, the hardest, 0.106. The barrier between the first two is K = 0.43 MJ/m³, to within about 0.03 from the k-points and how they are summed.", "In meV per magnetic atom, the energy along c less that along b is made of +0.189 from spin–orbit coupling in second variation with smearing, +0.003 from removing the smearing and −0.099 from the dipolar fields between the atoms (without a sample's shape). Half the change in each element's spin–orbit energy is Mn −0.027, Ni +0.143, Pd +0.071. That splits what two elements cause together equally between them, and would add up to the first part if second order were exact.", "Orbital moments are means over a site's atoms, projected on orthogonalised (Löwdin) atomic orbitals, in second variation, and positive where parallel to the atom's spin.", "The dipolar part is summed over the spin density of the run without spin–orbit coupling. It leaves out each atom's field on itself, taking an atom to be all the points that lie nearest to it.", "In its projected form, r²SCAN sees the spin density only along the direction that is being tested, so a tilt of the spins away from that direction has no exchange field.", "The finest k-mesh has 1,600 points. The directions' energies are summed on it by tetrahedra, which have no smearing but converge more slowly with the k-mesh. The density, the spin and orbital moments and the elements' shares have a Gaussian smearing of 0.1 eV. The PAW data and the cutoff, of 528 eV, are the defaults of the DFT code."]}, "run_times": {"this_property": ["r²SCAN single point (20 atoms, 200 k-points, spin-polarised): 36 s on 16 vCPUs (Intel Xeon).", "NumPy and SciPy, dipolar sum over the spin density: 6 s on 16 vCPUs (Intel Xeon).", "r²SCAN single point with force-theorem magnetic anisotropy, continued from the converged state (20 atoms, 200 k-points, 1,600-point k-mesh for the non-self-consistent bands, spin-polarised): 8.3 min on 16 vCPUs (Intel Xeon).", "Together these used 2.4 vCPU-hours."]}}